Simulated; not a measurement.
{"formula": "BiMg2ZrO6", "space_group": "R3", "property": "a calculation that gave no result", "of": {"calculation": "a fit to the energies of spin orders", "settings": {"transition": "Curie"}}, "method": {"name": "a fit to the energies of spin orders, for the crystal as relaxed in r²SCAN", "program": "The DFT code for the ground state"}, "notes": ["The remaining notes are on the crystal's structure and ground state.", "r²SCAN can choose the wrong magnetic order, or give one to a crystal that really has none."], "caution": "The crystal's structure or ground state is in some doubt; see the notes after the results.", "structure": {"cell": {"a": 5.389, "c": 14.334}, "sites": [["Bi", "3a", 0, 0, 0], ["Mg", "3a", 0, 0, 0.2135], ["Mg", "3a", 0, 0, 0.7162], ["Zr", "3a", 0, 0, 0.5035], ["O", "9b", 0.029, 0.6708, 0.7804], ["O", "9b", 0.0612, 0.364, 0.2777]], "relaxed_in": "r²SCAN", "starting_structure": "a calculated one from the Alexandria database"}, "ground_state": {"method": "r²SCAN", "program": "dft", "energy_above_hull_meV_per_atom": 82, "magnetic_order": "ferromagnetic", "kind_of_order_is_decided_in_this_method": false}, "notes_on_the_results": {"notes": ["The calculation in r²SCAN gave no ordering temperature. The couplings were to be fitted to the energies of collinear orders. 13 runs were made, in cells of up to 20 atoms, of which 8 are left out, for moments that changed their sizes or directions. The k-meshes have 81 to 162 points. That leaves too few to fix the couplings, so there are no values. Spins that turn over or change size with their order don't follow a Heisenberg model.", "The remaining notes are on the crystal's structure and ground state.", "The magnetic order is undecided, since the lowest states are too close to rank with confidence.", "The gap depends on the order: in r²SCAN and on the same k-points, another state, with opposed spins and no net moment, has a gap that is 0.19 eV wider.", "In r²SCAN, a gap as narrow as this crystal's is often half the real one, or less.", "By the formula's charges, its Bi has a partly filled s shell, so in the real crystal those ions may split into two valences, and have no moments. In our tests the lowest forms of BaBiO₃, SrBiO₃ and BiO₂ had two Bi sites and no moments."]}, "run_times": {"this_calculation": ["r²SCAN single point, 2 runs (10 atoms, 162 k-points, spin-polarised): 16 to 17 s each on 4 vCPUs (AMD EPYC).", "r²SCAN single point, 11 runs (spin-polarised): from 9 s (20 atoms, 81 k-points) to 26 s (20 atoms, 90 k-points) on 16 vCPUs (AMD EPYC), summing to 3.3 min.", "Together these used 54 vCPU-minutes."]}}